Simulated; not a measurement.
{"formula": "Mg2Au3Zn", "space_group": "P4/mmm", "property": "plasma frequency and Fermi velocity", "method": {"name": "r²SCAN", "program": "The DFT code and BoltzTraP2 26.3.1", "known_error": "In our tests on 28 metals, its plasma frequencies missed the measured ones by 13% in the median and were mostly too high, most of all in the magnets Fe and FeSn, at 1.7 and 2.6 times the measured."}, "notes": ["BoltzTraP2 interpolated the bands from 1245 irreducible k-points. The sums over the Fermi surface are at 300 K, without spin–orbit coupling. The plasma frequency is Drude's, unscreened. All electrons are taken to have one mean free path λ, which isn't calculated. Correlations that make electrons heavier are left out."], "structure": {"cell": {"a": 3.234, "c": 9.658}, "sites": [["Mg", "2g", 0, 0, 0.1722], ["Au", "1c", 0.5, 0.5, 0], ["Au", "2h", 0.5, 0.5, 0.3436], ["Zn", "1b", 0, 0, 0.5]], "relaxed_in": "r²SCAN", "starting_structure": "a calculated one from the Alexandria database"}, "values": {"plasma_frequency_eV": 8.1, "rms_fermi_velocity_1e5_m_per_s": 13.1, "resistivity_times_mean_free_path_1e-16_ohm_m2": 10.1, "lowest_plasma_frequency_eV": 7.16, "highest_plasma_frequency_eV": 8.53, "resistivity_times_mean_free_path_along_best_axis_1e-16_ohm_m2": 9.25, "resistivity_times_mean_free_path_along_worst_axis_1e-16_ohm_m2": 12.3}, "ground_state": {"method": "r²SCAN", "program": "dft", "energy_above_hull_meV_per_atom": 3, "magnetic_order": "none"}, "notes_on_the_results": {"notes": ["The plasma frequency is 8.53 eV in the ab plane and 7.16 along c, with a root mean square of 8.10. On their own k-mesh, these sums have 0.25 states per eV and atom at the Fermi level.", "The resistivity times λ is 9.25 × 10⁻¹⁶ Ω m² in the ab plane and 12.3 along c, with a harmonic mean of 10.1."]}, "run_times": {"this_property": ["r²SCAN single point with band energies, 5 runs (6 atoms, 432 k-points): from 12 s (bands at 84 k-points) to 29 s (bands at 320 k-points) on 4 vCPUs (AMD EPYC), summing to 1.8 min.", "r²SCAN single point with band energies, 2 runs (6 atoms, 432 k-points): 8 s (bands at 480 k-points) and 16 s (bands at 1,245 k-points) on 16 vCPUs (AMD EPYC).", "BoltzTraP2, band interpolation and Boltzmann transport, 4 runs (6 atoms, 5 bands): from 13 s (480 irreducible k-points) to 23 s (1,245 irreducible k-points) on 4 vCPUs (AMD EPYC), summing to 64 s.", "Together these used 18 vCPU-minutes."]}}